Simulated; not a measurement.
{"molecule": "WCl5(NEtMe)", "what": "How pentachloro(ethylmethylamido)tungsten ionises, takes up an electron and breaks into ions, in the gas", "formula": "C3H8Cl5NW", "ligands": {"NEtMe": "ethylmethylamido"}, "about": "Each species is calculated as one molecule in vacuum, in its lowest form found. Molecules are chosen to fill series, and some have never been made.", "series": ["The ions of WCl5X, in the gas", "Ions by the loss of Cl from WCl5X, in the gas", "Ions by the loss of X from WCl5X, in the gas"], "method": {"program": "PySCF 2.15.1, with density fitting. Our own code converges most of its orbitals, by direct minimisation, moves the atoms, and does some of its sums in a faster order.", "structures": "Relaxed in ωB97X-D3(BJ) and def2-TZVP (def2-SVP on C and H past 12 atoms), with core potentials beyond Kr, and with diffuse s and p functions for an anion. Differences of its forces gave the harmonic vibrations. Hirshfeld's charges and spins rest on spherical, spin-restricted Hartree–Fock atoms in their ground configurations, with fractional fillings.", "search": "A neutral's shapes, conformers and spins were searched with the learned potential OrbMol-v2, and then with DFT. Each ion was relaxed in its likely spins, first in def2-SVP, from the neutral's structure, from forms that the potential proposed and, with up to 8 atoms, from stretched and bent ones. It's the lowest form that any start reached, even if its bonds changed. Other isomers weren't searched for, and may lie lower.", "energies": "Differences of single points on those structures, with all electrons and scalar relativity (X2C), in x2c-TZVPPall with diffuse s, p and d functions (on H, x2c-TZVPall with a diffuse s). Each electronic state is the lowest found in ωB97X-D3(BJ), and the other methods start from it. Open shells are unrestricted, and so is a singlet where that was found to lower it. The main method is ωB97M-V, whose VV10 term is added after convergence, and B2GP-PLYP is a double hybrid. Each species has the spin that is lowest in ωB97M-V, unless all three other functionals put another lower. PBE0, and r²SCAN more so, tend to spread a hole or an extra electron too widely, which makes such ions too stable. An anion counts only if it holds its electron, in ωB97M-V and at its own structure, since the energy of one that doesn't depends on the basis.", "shared_terms": "Every method's value includes the same spin–orbit shift, from two-component X2C with Boettger's screening, in a split-valence basis, with 30% exact and 70% non-collinear Slater exchange, whose spin part is scaled where a transition metal's spin would otherwise change. In tests that scaling itself lowered a state by up to 0.14 eV (2% of an ionisation energy), and which states had it isn't recorded. The shift can also miss much of a degenerate level's lowering, which matters most in small radicals of heavy metals. Adiabatic values and thresholds are for 0 K, with the same unscaled zero-point energies. Vertical ones have none. An affinity is positive where the anion lies below the neutral.", "neutrals_whose_search_was_refined_in_PBE0-D3(BJ)_in_dft": ["WCl5(NEtMe)", "WCl5", "NEtMe"]}, "checks_against_measurements": ["On 24 measured vertical ionisation energies of transition metals' compounds (d⁰ and d¹⁰ halides and oxides, metallocenes and two carbonyls), ωB97M-V is off by a mean of 0.22 eV (2.3%), which passes the limit of 5% that was set beforehand, as do its trends. It had no case like this one, so this counts as unchecked.", "On 23 measured adiabatic ionisation energies of transition metals' compounds (small oxides, carbonyls, Cp compounds and three monofluorides), ωB97M-V is off by a mean of 0.22 eV (2.9%), which passes the limit of 5% that was set beforehand, as do its trends. It had no case like this one, so this counts as unchecked.", "On 36 measured adiabatic electron affinities of transition metals' compounds (mostly oxides and carbonyls, with only two halides), ωB97M-V is off by a mean of 0.20 eV (9.8%), which passes the limit of 12% that was set beforehand, as do its trends. It had no case like this one, so this counts as unchecked.", "On 14 measured vertical detachment energies (two thirds of them of metal halides' closed-shell anions), ωB97M-V is off by a mean of 0.13 eV (2.7%), but that is too few to judge. It gave no value for 1 more. Its mean signed error is -2.0%, and its largest is 0.22 eV. Its differences between related molecules are 17% off, and 5 of the 5 that are clearly not zero have the right sign. The other methods' mean errors are PBE0-D3(BJ) 11.1% on 14, r²SCAN-D4 15.0% on 14, B2GP-PLYP-D3(BJ) 5.4% on 14, CCSD(T) 1.2% on 14.", "On 16 measured thresholds of dissociative ionisation (of halomethanes, three hydrides and three carbonyls), ωB97M-V is off by a mean of 0.25 eV (2.1%), which passes the limit of 3% that was set beforehand, as do its trends. It had no case like this one, so this counts as unchecked.", "Vertical affinities and the other thresholds have no check of their own."], "check_of_the_search": "120 of these molecules, of up to 25 atoms, were drawn at random and calculated again from other starts, with twice the search. Of 63 main-group ones, 59 kept their ionisation energies and adiabatic affinity within 0.05 eV (about 0.5% of an ionisation energy), and in 1 a value changed by over 0.2 eV or only one search found the ion. Of 57 with a transition metal, 54 kept their ionisation energies and adiabatic affinity within 0.05 eV (about 0.5% of an ionisation energy), and in none a value changed by over 0.2 eV or only one search found the ion.", "check_in_a_second_code": "Psi4 1.11 repeated ωB97M-V's single points for 56 small molecules drawn at random, from its own first guess and with no search for the electronic state. Of 99 adiabatic ionisation energies and affinities, 88 agree within 0.02 eV (about 0.2% of an ionisation energy, or 1% of an affinity), and 9 differ by over 0.1 eV. In 8 of those Psi4's total energies are the higher, as they would be if it stopped in a higher state. The median difference is 0.3 meV. ", "doubts": ["Some of these results are doubtful; see the notes after them."], "ionisation": {"vertical_ionisation_energy": {"eV": {"ωB97M-V": 9.59, "PBE0-D3(BJ)": 9.35, "r²SCAN-D4": 9.18, "B2GP-PLYP-D3(BJ)": 9.6}, "agreement": "They agree on its sign, and span 0.42 eV (4% of ωB97M-V's).", "of_which_eV": {"spin–orbit": 0.0}}, "adiabatic_ionisation_energy": {"eV": {"ωB97M-V": 8.67, "PBE0-D3(BJ)": 8.52, "r²SCAN-D4": 8.44, "B2GP-PLYP-D3(BJ)": 8.75}, "agreement": "They agree on its sign, and span 0.31 eV (4% of ωB97M-V's).", "of_which_eV": {"zero-point": -0.02, "spin–orbit": 0.02}}, "the_ion's_relaxation_from_the_neutral's_structure_in_ωB97M-V_eV": -0.92, "the_orbital_that_is_emptied_in_ωB97M-V": {"percent_on": {"N 2p": 46, "Cl 3p": 27, "W 5d": 12, "H 1s": 8, "C 2p": 6}, "rms_radius_Å": 2.1, "without_that_electron_it_is_a": "doublet"}}, "attachment": {"vertical_electron_affinity": {"eV": {"ωB97M-V": 3.68, "PBE0-D3(BJ)": 3.35, "r²SCAN-D4": 3.1, "B2GP-PLYP-D3(BJ)": 3.16}, "agreement": "They agree on its sign, and span 0.58 eV (16% of ωB97M-V's).", "of_which_eV": {"spin–orbit": 0.11}}, "adiabatic_electron_affinity": {"eV": {"ωB97M-V": 3.91, "PBE0-D3(BJ)": 3.56, "r²SCAN-D4": 3.35, "B2GP-PLYP-D3(BJ)": 3.37}, "agreement": "They agree on its sign, and span 0.56 eV (14% of ωB97M-V's).", "of_which_eV": {"zero-point": 0.03, "spin–orbit": 0.1}}, "anion's_vertical_detachment_energy": {"eV": {"ωB97M-V": 4.07, "PBE0-D3(BJ)": 3.7, "r²SCAN-D4": 3.42, "B2GP-PLYP-D3(BJ)": 3.46}, "agreement": "They agree on its sign, and span 0.65 eV (16% of ωB97M-V's).", "of_which_eV": {"spin–orbit": 0.11}}, "the_ion's_relaxation_from_the_neutral's_structure_in_ωB97M-V_eV": -0.22, "the_extra_electron's_orbital_in_the_relaxed_anion_in_ωB97M-V": {"percent_on": {"W 5d": 68, "Cl 3p": 26}, "rms_radius_Å": 1.7, "without_that_electron_it_is_a": "singlet"}}, "breaking": {"a_threshold_is": "The least energy that an electron has to bring, for two parts at rest in their lowest forms. An ion can appear later than that, since no barrier or rate of breaking is calculated, and attachment happens only at the molecule's resonances, which aren't calculated either. A negative threshold means that the step gives out energy. To break a bond into neutrals or an ion pair, an electron usually has to excite the molecule first, which can take several eV more than the energy given. Only the breaks that are listed were calculated, and another, such as one within a ligand or the loss of H2 or HX, may need less.", "breaks": [{"parts": [{"species": "WCl4(NEtMe)", "name": "tetrachloro(ethylmethylamido)tungsten", "spins": {"WCl4(NEtMe)": "doublet", "WCl4(NEtMe)⁺": "singlet", "WCl4(NEtMe)⁻": "triplet"}, "in_ωB97M-V_eV": {"adiabatic ionisation energy": 7.91, "adiabatic electron affinity": 2.97}}, {"species": "Cl", "name": "chlorine atom", "spins": {"Cl": "doublet", "Cl⁺": "triplet", "Cl⁻": "singlet"}, "in_ωB97M-V_eV": {"adiabatic ionisation energy": 12.99, "adiabatic electron affinity": 3.59}}], "thresholds": [{"bond dissociation energy at 0 K": "WCl5(NEtMe) → WCl4(NEtMe) + Cl", "eV": {"ωB97M-V": 1.96, "PBE0-D3(BJ)": 2.26, "r²SCAN-D4": 2.57, "B2GP-PLYP-D3(BJ)": 2.47}, "agreement": "They agree on its sign, and span 0.61 eV (31% of ωB97M-V's).", "of_which_eV": {"zero-point": -0.06, "spin–orbit": -0.13}}, {"dissociative ionisation": "e⁻ + WCl5(NEtMe) → WCl4(NEtMe)⁺ + Cl + 2 e⁻", "eV": {"ωB97M-V": 9.88, "PBE0-D3(BJ)": 9.87, "r²SCAN-D4": 9.96, "B2GP-PLYP-D3(BJ)": 9.95}, "agreement": "They agree on its sign, and span 0.09 eV (1% of ωB97M-V's).", "of_which_eV": {"zero-point": -0.04, "spin–orbit": -0.06}, "dissociation_energy_of_WCl5(NEtMe)⁺_into_these_in_ωB97M-V_eV": 1.21}, {"dissociative ionisation": "e⁻ + WCl5(NEtMe) → WCl4(NEtMe) + Cl⁺ + 2 e⁻", "eV": {"ωB97M-V": 14.95, "PBE0-D3(BJ)": 15.23, "r²SCAN-D4": 15.6, "B2GP-PLYP-D3(BJ)": 15.36}, "agreement": "They agree on its sign, and span 0.65 eV (4% of ωB97M-V's).", "of_which_eV": {"zero-point": -0.06, "spin–orbit": -0.11}, "dissociation_energy_of_WCl5(NEtMe)⁺_into_these_in_ωB97M-V_eV": 6.28}, {"dissociative attachment": "e⁻ + WCl5(NEtMe) → WCl4(NEtMe)⁻ + Cl", "eV": {"ωB97M-V": -1.0, "PBE0-D3(BJ)": -0.48, "r²SCAN-D4": -0.05, "B2GP-PLYP-D3(BJ)": -0.21}, "agreement": "They leave its sign open, as one is within 0.05 eV of zero, and span 0.95 eV (95% of ωB97M-V's).", "of_which_eV": {"zero-point": -0.08, "spin–orbit": -0.08}, "dissociation_energy_of_WCl5(NEtMe)⁻_into_these_in_ωB97M-V_eV": 2.91}, {"dissociative attachment": "e⁻ + WCl5(NEtMe) → WCl4(NEtMe) + Cl⁻", "eV": {"ωB97M-V": -1.62, "PBE0-D3(BJ)": -1.26, "r²SCAN-D4": -1.0, "B2GP-PLYP-D3(BJ)": -1.04}, "agreement": "They agree on its sign, and span 0.62 eV (38% of ωB97M-V's).", "of_which_eV": {"zero-point": -0.06, "spin–orbit": -0.09}, "dissociation_energy_of_WCl5(NEtMe)⁻_into_these_in_ωB97M-V_eV": 2.29}, {"ion pair": "e⁻ + WCl5(NEtMe) → WCl4(NEtMe)⁺ + Cl⁻ + e⁻", "eV": {"ωB97M-V": 6.29, "PBE0-D3(BJ)": 6.35, "r²SCAN-D4": 6.39, "B2GP-PLYP-D3(BJ)": 6.44}, "agreement": "They agree on its sign, and span 0.15 eV (2% of ωB97M-V's).", "of_which_eV": {"zero-point": -0.04, "spin–orbit": -0.02}}]}, {"parts": [{"species": "WCl5", "name": "tungsten pentachloride", "spins": {"WCl5": "doublet", "WCl5⁺": "singlet", "WCl5⁻": "triplet"}, "in_ωB97M-V_eV": {"adiabatic ionisation energy": 8.82, "adiabatic electron affinity": 3.58}}, {"species": "NEtMe", "name": "ethylmethylaminyl radical", "spins": {"NEtMe": "doublet", "NEtMe⁺": "singlet", "NEtMe⁻": "singlet"}, "in_ωB97M-V_eV": {"adiabatic ionisation energy, to NEtMe⁺ (rearranged)": 5.19, "adiabatic electron affinity": 0.57}, "notes": ["NEtMe⁺ has 1 stretched or broken C–H bond (1.97 Å) and 1 new N–H contact at a bonding distance (1.02 Å).", "In the search's def2-SVP, the lowest form with the neutral's bonds is a triplet 3.6 eV higher, which may not be a minimum."]}], "thresholds": [{"bond dissociation energy at 0 K": "WCl5(NEtMe) → WCl5 + NEtMe", "eV": {"ωB97M-V": 1.93, "PBE0-D3(BJ)": 2.09, "r²SCAN-D4": 2.22, "B2GP-PLYP-D3(BJ)": 2.56}, "agreement": "They agree on its sign, and span 0.63 eV (33% of ωB97M-V's).", "of_which_eV": {"zero-point": -0.16, "spin–orbit": -0.09}}, {"dissociative ionisation": "e⁻ + WCl5(NEtMe) → WCl5⁺ + NEtMe + 2 e⁻", "eV": {"ωB97M-V": 10.75, "PBE0-D3(BJ)": 10.64, "r²SCAN-D4": 10.55, "B2GP-PLYP-D3(BJ)": 10.97}, "agreement": "They agree on its sign, and span 0.42 eV (4% of ωB97M-V's).", "of_which_eV": {"zero-point": -0.14, "spin–orbit": 0.02}, "dissociation_energy_of_WCl5(NEtMe)⁺_into_these_in_ωB97M-V_eV": 2.08}, {"dissociative ionisation": "e⁻ + WCl5(NEtMe) → WCl5 + NEtMe⁺ (rearranged) + 2 e⁻", "eV": {"ωB97M-V": 7.12, "PBE0-D3(BJ)": 7.37, "r²SCAN-D4": 7.58, "B2GP-PLYP-D3(BJ)": 7.74}, "agreement": "They agree on its sign, and span 0.62 eV (9% of ωB97M-V's).", "of_which_eV": {"zero-point": -0.03, "spin–orbit": -0.09}, "dissociation_energy_of_WCl5(NEtMe)⁺_into_these_in_ωB97M-V_eV": -1.55}, {"dissociative attachment": "e⁻ + WCl5(NEtMe) → WCl5⁻ + NEtMe", "eV": {"ωB97M-V": -1.65, "PBE0-D3(BJ)": -1.2, "r²SCAN-D4": -0.91, "B2GP-PLYP-D3(BJ)": -0.71}, "agreement": "They agree on its sign, and span 0.94 eV (57% of ωB97M-V's).", "of_which_eV": {"zero-point": -0.18, "spin–orbit": -0.03}, "dissociation_energy_of_WCl5(NEtMe)⁻_into_these_in_ωB97M-V_eV": 2.26}, {"dissociative attachment": "e⁻ + WCl5(NEtMe) → WCl5 + NEtMe⁻", "eV": {"ωB97M-V": 1.36, "PBE0-D3(BJ)": 1.6, "r²SCAN-D4": 1.71, "B2GP-PLYP-D3(BJ)": 1.99}, "agreement": "They agree on its sign, and span 0.63 eV (46% of ωB97M-V's).", "of_which_eV": {"zero-point": -0.24, "spin–orbit": -0.09}, "dissociation_energy_of_WCl5(NEtMe)⁻_into_these_in_ωB97M-V_eV": 5.27}, {"ion pair": "e⁻ + WCl5(NEtMe) → WCl5⁻ + NEtMe⁺ (rearranged) + e⁻", "eV": {"ωB97M-V": 3.54, "PBE0-D3(BJ)": 4.07, "r²SCAN-D4": 4.46, "B2GP-PLYP-D3(BJ)": 4.47}, "agreement": "They agree on its sign, and span 0.93 eV (26% of ωB97M-V's).", "of_which_eV": {"zero-point": -0.05, "spin–orbit": -0.03}}]}], "notes": ["In ωB97M-V the lowest dissociative ionisation here is e⁻ + WCl5(NEtMe) → WCl5 + NEtMe⁺ (rearranged) + 2 e⁻, at 7.12 eV. It's the lowest in the other methods too.", "Of the thresholds given, the lowest whose ion keeps its own bonds is e⁻ + WCl5(NEtMe) → WCl4(NEtMe)⁺ + Cl + 2 e⁻, at 9.88 eV.", "In ωB97M-V the form found of WCl5(NEtMe)⁺ lies 1.55 eV above WCl5 and NEtMe⁺ (rearranged), so it's at best metastable, and a loose complex of those would be lower.", "In ωB97M-V the lowest dissociative attachment here is e⁻ + WCl5(NEtMe) → WCl5⁻ + NEtMe, at -1.65 eV. Another is lower in PBE0-D3(BJ), r²SCAN-D4 and B2GP-PLYP-D3(BJ)."]}, "structures": [{"species": "WCl5(NEtMe)", "spin": "singlet", "in_ωB97X-D3(BJ)": {"parts": [{"part": "W", "count": 1, "Hirshfeld_charge_e": 0.58}, {"part": "Cl", "count": 3, "distances_Å": {"W–Cl": 2.295}, "Hirshfeld_charge_e": -0.13}, {"part": "Cl", "count": 1, "distances_Å": {"W–Cl": 2.305}, "Hirshfeld_charge_e": -0.14}, {"part": "Cl", "count": 1, "distances_Å": {"W–Cl": 2.321}, "Hirshfeld_charge_e": -0.18}, {"part": "NEtMe", "count": 1, "distances_Å": {"W–N": 1.917}, "Hirshfeld_charge_e": 0.11}], "angles_degrees": {"Cl–W–Cl": [88, 89, 90, 91, 177, 179], "Cl–W–N": [88, 90, 92, 93, 176]}, "zero_point_energy_eV": 3.244, "atoms_Å": "W 0.000 0.000 0.000; Cl 0.571 2.209 -0.244; Cl -2.135 0.470 -0.718; Cl 2.168 -0.429 0.630; Cl -0.544 -2.230 0.209; Cl 0.561 -0.428 -2.211; C 0.810 0.080 3.883; C 0.245 0.995 2.802; N -0.561 0.246 1.817; C -1.760 -0.343 2.402; H 1.449 0.667 4.559; H 1.425 -0.713 3.432; H 0.018 -0.387 4.486; H 1.056 1.511 2.279; H -0.413 1.768 3.234; H -2.573 -0.341 1.666; H -1.554 -1.390 2.681; H -2.065 0.224 3.293"}}, {"species": "WCl5(NEtMe)⁺", "spin": "doublet", "⟨S²⟩_in_ωB97M-V": 0.76, "starts_relaxed": {"by the learned potential": 24, "by DFT": 2}, "in_ωB97X-D3(BJ)": {"parts": [{"part": "W", "count": 1, "Hirshfeld_charge_e": 0.61, "Hirshfeld_spin": -0.01}, {"part": "Cl", "count": 4, "distances_Å": {"W–Cl": 2.253}, "Hirshfeld_charge_e": -0.01, "Hirshfeld_spin": 0.04}, {"part": "Cl", "count": 1, "distances_Å": {"W–Cl": 2.202}, "Hirshfeld_charge_e": 0.06, "Hirshfeld_spin": -0.01}, {"part": "NEtMe", "count": 1, "distances_Å": {"W–N": 2.226}, "Hirshfeld_charge_e": 0.37, "Hirshfeld_spin": 0.93}], "angles_degrees": {"Cl–W–Cl": [89, 90, 94, 95, 98, 163, 171], "Cl–W–N": [82, 85, 86, 179]}, "zero_point_energy_eV": 3.229, "atoms_Å": "W 0.000 0.000 0.000; Cl 0.248 -2.221 0.287; Cl -0.582 2.022 -0.805; Cl 1.160 0.680 1.743; Cl -1.948 -0.107 1.124; Cl 1.763 -0.012 -1.400; C -0.377 -0.643 -4.075; C -0.645 -1.498 -2.826; N -1.192 -0.686 -1.750; C -2.600 -0.398 -1.889; H -1.300 -0.198 -4.473; H 0.052 -1.291 -4.852; H 0.339 0.162 -3.860; H -1.382 -2.285 -3.060; H 0.280 -1.977 -2.484; H -2.912 -0.444 -2.942; H -2.852 0.576 -1.453; H -3.154 -1.175 -1.330"}}, {"species": "WCl5(NEtMe)⁻", "spin": "doublet", "⟨S²⟩_in_ωB97M-V": 0.76, "starts_relaxed": {"by the learned potential": 24, "by DFT": 2}, "in_ωB97X-D3(BJ)": {"parts": [{"part": "W", "count": 1, "Hirshfeld_charge_e": 0.47, "Hirshfeld_spin": 0.82}, {"part": "Cl", "count": 4, "distances_Å": {"W–Cl": 2.351}, "Hirshfeld_charge_e": -0.24, "Hirshfeld_spin": 0.03}, {"part": "Cl", "count": 1, "distances_Å": {"W–Cl": 2.407}, "Hirshfeld_charge_e": -0.35, "Hirshfeld_spin": 0.06}, {"part": "NEtMe", "count": 1, "distances_Å": {"W–N": 1.934}, "Hirshfeld_charge_e": -0.17, "Hirshfeld_spin": -0.01}], "angles_degrees": {"Cl–W–Cl": [88, 89, 90, 91, 177, 178], "Cl–W–N": [90, 91, 92, 179]}, "zero_point_energy_eV": 3.218, "atoms_Å": "W 0.000 0.000 0.000; Cl 0.567 2.268 -0.251; Cl -2.169 0.480 -0.761; Cl 2.214 -0.480 0.651; Cl -0.539 -2.281 0.175; Cl 0.663 -0.385 -2.282; C 0.845 0.087 3.910; C 0.277 0.995 2.820; N -0.527 0.267 1.842; C -1.727 -0.317 2.420; H 1.507 0.664 4.577; H 1.434 -0.721 3.452; H 0.052 -0.363 4.529; H 1.096 1.496 2.292; H -0.354 1.788 3.267; H -2.497 -0.437 1.648; H -1.512 -1.315 2.840; H -2.122 0.333 3.222"}}], "notes_on_the_results": {"doubts": ["ωB97M-V lies 0.53 eV outside the other functionals' range for e⁻ + WCl5(NEtMe) → WCl5⁻ + NEtMe⁺ (rearranged) + e⁻ (and over 0.3 eV for the vertical electron affinity, the adiabatic electron affinity, the anion's vertical detachment energy and 3 more thresholds), so the main value is unsure. In smaller compounds of transition metals where it did so, CCSD(T) usually lay towards the others."]}, "run_times": ["ωB97X-D3(BJ) relaxations of a neutral species, with its vibrations, and its single points in four functionals and with spin–orbit coupling, and its ions at that structure, its Hartree–Fock orbitals and its dipole in small fields, in PySCF, 2 runs (17 to 18 atoms): 1,478 to 2,043 s each on 16 vCPUs (AMD EPYC).", "search over the ions' shapes, conformers and spins, with the learned potential OrbMol-v2, 4 runs (6 to 18 atoms): 30 to 226 s each on 4 vCPUs (AMD EPYC).", "ωB97X-D3(BJ) relaxations of a cation, with its vibrations, and its single points in four functionals and with spin–orbit coupling, in PySCF, 2 runs (17 to 18 atoms): 1,631 to 2,080 s each on 16 vCPUs (AMD EPYC).", "ωB97X-D3(BJ) relaxations of an anion, with its vibrations, and its single points in four functionals and with spin–orbit coupling, in PySCF, 2 runs (17 to 18 atoms): 2,414 to 3,067 s each on 16 vCPUs (AMD EPYC).", "search over shapes, conformers and spins, with the learned potential OrbMol-v2 (17 atoms): 65 s on 4 vCPUs (AMD EPYC).", "ωB97X-D3(BJ) relaxations of a neutral species, with its vibrations, and its single points in four functionals and with spin–orbit coupling, and its ions at that structure, its Hartree–Fock orbitals and its dipole in small fields, in PySCF, 2 runs (1 to 12 atoms): 20 to 809 s each on 4 vCPUs (AMD EPYC).", "ωB97X-D3(BJ) relaxations of a cation, with its vibrations, and its single points in four functionals and with spin–orbit coupling, in PySCF, 2 runs (1 to 12 atoms): 14 to 528 s each on 4 vCPUs (AMD EPYC).", "ωB97X-D3(BJ) relaxations of an anion, with its vibrations, and its single points in four functionals and with spin–orbit coupling, in PySCF, 2 runs (1 to 12 atoms): 13 to 595 s each on 4 vCPUs (AMD EPYC).", "ωB97X-D3(BJ) relaxations of a neutral species, with its vibrations, and its single points in four functionals and with spin–orbit coupling, and its ions at that structure, its Hartree–Fock orbitals and its dipole in small fields, in PySCF (6 atoms): 1,777 s on 8 vCPUs (AMD EPYC).", "ωB97X-D3(BJ) relaxations of a cation, with its vibrations, and its single points in four functionals and with spin–orbit coupling, in PySCF (6 atoms): 1,019 s on 8 vCPUs (AMD EPYC).", "ωB97X-D3(BJ) relaxations of an anion, with its vibrations, and its single points in four functionals and with spin–orbit coupling, in PySCF (6 atoms): 2,728 s on 8 vCPUs (AMD EPYC)."]}